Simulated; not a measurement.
{"material": "monolayer phosphorene on Au(110)", "family": "contacts to monolayer semiconductors", "design": {"channel": "phosphorene", "contact": "Au", "face": "(110)"}, "system": "monolayer phosphorene on Au(110)", "channel": "phosphorene", "contact": "Au", "contact_structure": "fcc", "contact_face": "(110)", "method": "One unstrained sheet on a slab of the contact, relaxed in r²SCAN+rVV10 by our DFT code, with 0.1 eV of Gaussian smearing, from a structure that the learned potential PET-MAD had chosen and relaxed. The Fermi level and the electrostatic potential are from r²SCAN+rVV10 single points in our DFT code. The work of separation is from r²SCAN+rVV10 single points on the whole and its two parts, in our DFT code. The free sheet's HSE06 band edges, from our DFT code, with corrections for spin–orbit coupling and the k-mesh from r²SCAN+rVV10 in VASP 6.6.1 (our patched build), are placed by the electrostatic potential at the sheet's innermost atoms. The values are the cells' weighted mean. The sheet can shift the work function even of this contact's underside, so that is taken from a single point on each bare slab, with the contact's atoms left in place, in r²SCAN+rVV10 in our DFT code. The change in the vacuum level is counted from that bare underside too, so it includes any change that the sheet makes by moving the contact's top atoms.", "check_against_measurements": {"summary": "Against published spectra of 18 monolayers on clean conductors (such as those of Bruix et al.), hole barriers were 0.20 eV off (root mean square, and 0.64 at worst), and the change from one channel to another 0.13 eV off, while three monolayer transistors' electron barriers (Xing et al. and Liu et al.) were 0.16 to 0.63 eV under the calculated ones. The change from one contact to another is much less sure: in those spectra it was 0.23 eV off, no better than predicting no change (0.20), and in devices, mostly of thicker flakes that were calculated as one sheet, it was 0.34 eV off against 0.42, a gain that rests on one laboratory's series, with only 5 of 14 large calculated changes measured at half their size or more. One more measured contact gave no result, as its relaxation didn't settle. A later comparison, with one spectrum each of MoSSe, WSSe, PtTe₂, phosphorene, arsenene and PbI₂ (such as that of Sakano et al.), was worse: their hole barriers were 0.38 eV off (0.73 for phosphorene), and a change of channel 0.41 eV, against 0.73 for predicting none. Beyond those, only the dichalcogenides of Mo and W, PtSe₂, InSe and GaSe were compared. The other properties, the metallic compounds and most of the other contacts weren't.", "properties": {"electron barrier": {"bar": "missed, with an error of 0.23 eV in a change of contact in spectra, against 0.20 for predicting no change, though it met the bar in devices and, over all the spectra, for a change of channel", "least_change_taken_as_resolved": "0.45 eV"}, "hole barrier": {"bar": "missed, with an error of 0.23 eV in a change of contact in spectra, against 0.20 for predicting no change, though it met the bar in devices and, over all the spectra, for a change of channel", "least_change_taken_as_resolved": "0.45 eV"}}, "failed": {"a barrier's change between two contacts, against spectra": "an error in a change of 0.23 eV, against a bar of 0.40 and 0.20 for predicting no change, though it beat that against devices"}}, "limits": "This is an ideal, clean and static contact to an undoped sheet, unlike a metal that is evaporated straight onto one. The free sheet's edges are moved rigidly, which leaves out the contact's screening of the gap and the mixing of their states. Barriers read from transistors can be far lower. Only pure Fe, Co and Ni have spin, and no charge density wave is looked for, though a contact's free top layer can relax into one. A thin slab's work function and the change in its vacuum level swing with its thickness, and the sheet can settle differently on each slab. Here the two slabs' changes are 0.04 eV apart (0.7% of the work function).", "caution": "Some of these results are doubtful; see the notes after them.", "definitions": "The electron barrier is the sheet's conduction edge less the Fermi level, and the hole barrier the Fermi level less its valence edge. The spacing is between the two facing planes of atoms. The work of separation parts the two without letting either relax.", "free_sheet": {"structure": "black phosphorus", "lattice_A": [3.287, 4.587], "ionisation_energy_eV": 5.432, "electron_affinity_eV": 3.915}, "values": {"electron_barrier_eV": 0.447, "hole_barrier_eV": 1.07, "work_function_of_slab_underside_eV": 5.077, "vacuum_level_change_on_adding_sheet_eV": -0.499, "rigid_work_of_separation_J_per_m2": 1.16, "spacing_between_outer_planes_A": 2.397}, "cells": [{"contact_thickness": "6 planes", "contact_strains": [-0.0182, -0.0312], "area_A2": 45.22, "weight": 0.5, "values": {"electron_barrier_eV": 0.456, "hole_barrier_eV": 1.061, "work_function_of_slab_underside_eV": 5.113, "vacuum_level_change_on_adding_sheet_eV": -0.517, "rigid_work_of_separation_J_per_m2": 1.149, "spacing_between_outer_planes_A": 2.4}, "largest_force_eV_per_A": 0.034, "structure_from_learned_potential": {"cell_A": [[3.287, 4.587, 0.0], [-6.573, 4.587, 0.0], [0.0, 0.0, 26.235]], "symbols": ["P", "P", "P", "P", "P", "P", "P", "P", "P", "P", "P", "P", "Au", "Au", "Au", "Au", "Au", "Au", "Au", "Au", "Au", "Au", "Au", "Au", "Au", "Au", "Au", "Au", "Au", "Au", "Au", "Au", "Au", "Au", "Au", "Au"], "positions_A": [[-4.127, 5.012, 19.235], [-2.445, 6.446, 19.228], [-2.441, 7.259, 17.144], [-4.029, 8.775, 16.974], [-0.794, 0.458, 19.064], [0.836, 1.919, 19.018], [0.879, 2.744, 16.882], [-0.877, 4.128, 16.888], [-0.832, 4.953, 19.028], [0.798, 6.414, 19.063], [0.743, 7.272, 16.975], [-0.845, 8.786, 17.148], [-1.566, 4.696, 14.629], [1.561, 2.185, 14.62], [-3.157, 2.323, 14.616], [-0.128, -0.032, 14.62], [-2.469, 6.887, 13.177], [0.813, 4.584, 13.067], [-4.105, 4.579, 13.178], [-0.817, 2.293, 13.066], [0.0, 0.0, 11.576], [-3.287, 2.293, 11.576], [1.643, 2.293, 11.576], [-1.643, 4.586, 11.576], [-0.822, 2.293, 10.015], [-4.108, 4.586, 10.015], [0.822, 4.586, 10.015], [-2.465, 6.88, 10.015], [-1.643, 4.586, 8.402], [1.643, 2.293, 8.402], [-3.287, 2.293, 8.402], [0.0, 0.0, 8.402], [-2.465, 6.88, 7.0], [0.822, 4.586, 7.0], [-4.108, 4.586, 7.0], [-0.822, 2.293, 7.0]]}, "structure_after_dft": {"cell_A": [[3.287, 4.587, 0.0], [-6.573, 4.587, 0.0], [0.0, 0.0, 26.235]], "symbols": ["P", "P", "P", "P", "P", "P", "P", "P", "P", "P", "P", "P", "Au", "Au", "Au", "Au", "Au", "Au", "Au", "Au", "Au", "Au", "Au", "Au", "Au", "Au", "Au", "Au", "Au", "Au", "Au", "Au", "Au", "Au", "Au", "Au"], "positions_A": [[-4.12, 5.019, 19.163], [-2.442, 6.453, 19.162], [-2.453, 7.282, 17.05], [-4.042, 8.822, 16.954], [-0.795, 0.452, 19.099], [0.836, 1.926, 19.039], [0.882, 2.74, 16.863], [-0.87, 4.145, 16.863], [-0.823, 4.959, 19.039], [0.807, 6.432, 19.1], [0.767, 7.236, 16.955], [-0.822, 8.776, 17.051], [-1.555, 4.637, 14.538], [1.557, 2.246, 14.537], [-3.182, 2.326, 14.575], [-0.101, -0.031, 14.574], [-2.46, 6.885, 13.171], [0.826, 4.592, 13.061], [-4.111, 4.582, 13.172], [-0.824, 2.289, 13.061], [0.0, 0.0, 11.561], [-3.287, 2.293, 11.561], [1.643, 2.293, 11.561], [-1.643, 4.586, 11.561], [-0.822, 2.293, 10.068], [-4.108, 4.586, 10.068], [0.822, 4.586, 10.068], [-2.465, 6.88, 10.068], [-1.643, 4.586, 8.474], [1.643, 2.293, 8.474], [-3.287, 2.293, 8.474], [0.0, 0.0, 8.474], [-2.465, 6.88, 7.104], [0.822, 4.586, 7.104], [-4.108, 4.586, 7.104], [-0.822, 2.293, 7.104]]}}, {"contact_thickness": "7 planes", "contact_strains": [-0.0182, -0.0312], "area_A2": 45.22, "weight": 0.5, "values": {"electron_barrier_eV": 0.438, "hole_barrier_eV": 1.079, "work_function_of_slab_underside_eV": 5.041, "vacuum_level_change_on_adding_sheet_eV": -0.481, "rigid_work_of_separation_J_per_m2": 1.171, "spacing_between_outer_planes_A": 2.394}, "largest_force_eV_per_A": 0.019, "structure_from_learned_potential": {"cell_A": [[3.287, 4.587, 0.0], [-6.573, 4.587, 0.0], [0.0, 0.0, 27.786]], "symbols": ["P", "P", "P", "P", "P", "P", "P", "P", "P", "P", "P", "P", "Au", "Au", "Au", "Au", "Au", "Au", "Au", "Au", "Au", "Au", "Au", "Au", "Au", "Au", "Au", "Au", "Au", "Au", "Au", "Au", "Au", "Au", "Au", "Au", "Au", "Au", "Au", "Au"], "positions_A": [[-4.123, 11.892, 20.784], [-2.441, 13.324, 20.786], [-2.436, 14.137, 18.701], [-4.023, 15.654, 18.528], [-0.791, 7.34, 20.615], [0.841, 8.798, 20.57], [0.881, 9.626, 18.436], [-0.874, 11.01, 18.437], [-0.827, 11.833, 20.579], [0.801, 13.294, 20.612], [0.747, 14.153, 18.523], [-0.841, 15.666, 18.696], [-1.724, 4.477, 16.176], [1.723, 2.402, 16.178], [-3.419, 2.264, 16.178], [0.127, 0.032, 16.165], [-2.471, 6.878, 14.616], [0.818, 4.596, 14.731], [-4.102, 4.586, 14.617], [-0.818, 2.288, 14.728], [0.0, 0.0, 13.138], [-3.287, 2.293, 13.138], [1.643, 2.293, 13.138], [-1.643, 4.586, 13.138], [-0.822, 2.293, 11.553], [-4.108, 4.586, 11.553], [0.822, 4.586, 11.553], [-2.465, 6.88, 11.553], [-1.643, 4.586, 10.024], [1.643, 2.293, 10.024], [-3.287, 2.293, 10.024], [0.0, 0.0, 10.024], [-2.465, 6.88, 8.396], [0.822, 4.586, 8.396], [-4.108, 4.586, 8.396], [-0.822, 2.293, 8.396], [0.0, 0.0, 7.0], [-3.287, 2.293, 7.0], [1.643, 2.293, 7.0], [-1.643, 4.586, 7.0]]}, "structure_after_dft": {"cell_A": [[3.287, 4.587, 0.0], [-6.573, 4.587, 0.0], [0.0, 0.0, 27.786]], "symbols": ["P", "P", "P", "P", "P", "P", "P", "P", "P", "P", "P", "P", "Au", "Au", "Au", "Au", "Au", "Au", "Au", "Au", "Au", "Au", "Au", "Au", "Au", "Au", "Au", "Au", "Au", "Au", "Au", "Au", "Au", "Au", "Au", "Au", "Au", "Au", "Au", "Au"], "positions_A": [[-4.118, 11.898, 20.707], [-2.44, 13.334, 20.707], [-2.447, 14.159, 18.598], [-4.038, 15.693, 18.498], [-0.791, 7.333, 20.637], [0.838, 8.809, 20.577], [0.885, 9.623, 18.402], [-0.87, 11.022, 18.402], [-0.823, 11.837, 20.577], [0.807, 13.312, 20.637], [0.766, 14.126, 18.499], [-0.824, 15.66, 18.599], [-1.725, 4.536, 16.09], [1.729, 2.348, 16.09], [-3.398, 2.269, 16.12], [0.116, 0.027, 16.122], [-2.466, 6.888, 14.595], [0.826, 4.592, 14.714], [-4.104, 4.581, 14.595], [-0.823, 2.29, 14.714], [0.0, 0.0, 13.118], [-3.287, 2.293, 13.118], [1.643, 2.293, 13.118], [-1.643, 4.586, 13.118], [-0.822, 2.293, 11.57], [-4.108, 4.586, 11.57], [0.822, 4.586, 11.57], [-2.465, 6.88, 11.57], [-1.643, 4.586, 10.084], [1.643, 2.293, 10.084], [-3.287, 2.293, 10.084], [0.0, 0.0, 10.084], [-2.465, 6.88, 8.481], [0.822, 4.586, 8.481], [-4.108, 4.586, 8.481], [-0.822, 2.293, 8.481], [0.0, 0.0, 7.11], [-3.287, 2.293, 7.11], [1.643, 2.293, 7.11], [-1.643, 4.586, 7.11]]}}], "notes_on_the_results": {"notes": ["the sheet is chemically bound, by over 1 J/m², so mixed states may lie in its gap, and the barriers only say where the free sheet's edges would lie"]}, "run_times": ["starting structure from the learned potential PET-MAD, 2 runs (36 to 40 atoms): 30 s each on 16 vCPUs (AMD EPYC).", "r²SCAN+rVV10 relaxation in our DFT code, 2 runs (36 to 40 atoms): 77 to 177 s each on 16 vCPUs (AMD EPYC).", "r²SCAN+rVV10 single point in our DFT code, 2 runs (36 to 40 atoms): 118 to 148 s each on 16 vCPUs (Intel Xeon).", "r²SCAN+rVV10 single points on the whole and its two parts in our DFT code, 2 runs (36 to 40 atoms): 39 to 112 s each on 16 vCPUs (AMD EPYC).", "single point in r²SCAN+rVV10, in our DFT code, 2 runs (24 to 28 atoms): 56 to 66 s each on 8 vCPUs (AMD EPYC)."]}